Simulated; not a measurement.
{"formula": "Ag2SnTeO6", "space_group": "C2/m", "property": "spin–orbit splittings at the band edges", "method": {"name": "r²SCAN with spin–orbit coupling", "program": "dft", "known_error": "In our tests on 11 semiconductors with no atom heavier than tellurium, r²SCAN's split-off energies were typically 5% under the measured ones (in Carrier and Wei, arXiv:cond-mat/0403409), while its gaps are usually too narrow, and its spin splittings have had only one test against measurement (Sakano et al., arXiv:1205.3005)."}, "notes": ["The bands, and so the gap, were made self-consistent with spin–orbit coupling, with no atom moved.", "The crystal has an inversion, which with time reversal keeps every level twofold, so no band's spins are split.", "Coordinates of k are in the reciprocal axes of the conventional cell.", "The remaining notes are on the crystal's structure and ground state.", "The ground state's two gaps alone don't show whether spin–orbit coupling has inverted the bands.", "r²SCAN puts Cu's and Ag's filled d levels too high, so such a compound's gap is typically 0.8 to 1.5 eV too narrow, and can close."], "values": {"r²SCAN_gap_without_the_coupling_eV": 0.09, "r²SCAN_gap_with_the_coupling_eV": 0.05, "valence_top_at": "near k = (0.71, 0, 0.13)", "conduction_bottom_at": "Γ", "valence_spin_splitting_meV": 0, "valence_spin_splitting_coefficient_α_eV_Å": 0, "conduction_spin_splitting_meV": 0, "conduction_spin_splitting_coefficient_α_eV_Å": 0}, "structure": {"cell": {"a": 9.525, "b": 5.589, "c": 5.535, "beta": 125.44}, "sites": [["Ag", "4i", 0.2501, 0, 0.7432], ["Sn", "2a", 0, 0, 0], ["Te", "2d", 0, 0.5, 0.5], ["O", "4i", 0.2589, 0, 0.164], ["O", "8j", 0.0507, 0.2573, 0.311]], "relaxed_in": "r²SCAN", "starting_structure": "a calculated one from the Open Quantum Materials Database"}, "ground_state": {"method": "r²SCAN", "program": "dft", "energy_above_hull_meV_per_atom": 71, "magnetic_order": "none"}, "notes_on_the_results": {"notes": ["Without the coupling, neither edge is a threefold level that lies clear of the other bands, so no split-off energy is given.", "The remaining notes are on the crystal's structure and ground state.", "The crystal's relaxation began in space group P2_1/c with 20 atoms in the primitive cell, and ended within 0.03 Å of the higher symmetry of space group C2/m."]}, "run_times": {"this_property": ["r²SCAN+SOC single point with band energies (10 atoms, 6×6×6 k-mesh, with a search for the band edges over many further k-points): 14 s on 16 vCPUs (AMD EPYC)."]}}